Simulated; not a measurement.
{"formula": "Mn10CuGe5", "space_group": "I422", "property": "magnetic ground state among collinear orders", "method": {"name": "r²SCAN", "program": "dft", "known_error": "On metals of V to Ni other than oxides and halides in our tests, it told rightly whether a magnet has a net moment or is an antiferromagnet in 82 of 96, made strong magnets' net moments 14% too large on average, and gave moments to 13 of 22 that have no magnetic order. Its competing phases and elements may have used any of our builds. Put on one zero, their energies agreed within 0.13 meV per atom in nine of ten, but about one magnetic run in fifty ended in another state."}, "notes": ["The moments are spins alone, and a site's is that within a sphere whose radius is about 0.4 of its atom's shortest bond.", "A label such as Mn1 counts that element's sites, in the structure's order.", "Plain r²SCAN's moments in the antiferromagnetic metals that we tested were about right where the measured ones are large, but 1 to 2 μB too high where those are about 2 μB or less. Plain r²SCAN also gives moments, small or large, to many metals that have no magnetic order.", "r²SCAN's large moments on Mn made several metals' volumes over 5% too large in our tests."], "caution": "Some of these results are doubtful; see the notes after them.", "structure": {"cell": {"a": 9.574, "c": 5.019}, "sites": [["Mn", "4c", 0, 0.5, 0], ["Mn", "16k", 0.0739, 0.2229, 0.2477], ["Cu", "2a", 0, 0, 0], ["Ge", "2b", 0, 0, 0.5], ["Ge", "8j", 0.1638, 0.6638, 0.25]], "relaxed_in": "r²SCAN", "starting_structure": "a calculated one from the Alexandria database"}, "values": {"magnetic_order": "antiferromagnetic", "kind_of_order_is_decided_in_this_method": true, "net_moment_μB_per_formula_unit": 0.0, "site_moments_μB": {"Mn1": [3.22, -3.22], "Mn2": [3.58, -3.58], "Cu": [0.09, -0.09], "Ge1": [0.16, -0.16]}, "list_of_orders": [{"order": "the ground state's order (spins opposed in all of the Mn1–Mn1 pairs at 2.51 Å, all of the Mn2–Mn2 pairs at 2.73 Å, none of the Mn1–Mn2 pairs at 3.04 Å, all at 3.05 Å and none of the Mn2–Mn2 pairs at 3.16 Å)", "energy_meV_per_magnetic_atom": -10.3}, {"order": "spins opposed in none of the Mn1–Mn1 pairs at 2.51 Å, none of the Mn2–Mn2 pairs at 2.73 Å, none of the Mn1–Mn2 pairs at 3.04 Å, none at 3.05 Å and half of the Mn2–Mn2 pairs at 3.16 Å", "energy_meV_per_magnetic_atom": -2.3}, {"order": "parallel spins", "energy_meV_per_magnetic_atom": 0}]}, "ground_state": {"method": "r²SCAN", "program": "dft", "energy_above_hull_meV_per_atom": 21}, "notes_on_the_results": {"notes": ["By their coarse meshes of k-points, the list's energies can be several meV off.", "Spins are opposed in all of the Mn1–Mn1 pairs at 2.51 Å and in all of the Mn2–Mn2 pairs at 2.75 Å.", "This is the lowest state found from 80 collinear starts. The list's distances and energies, per Mn, are from rougher runs with fewer k-points, on the structure relaxed from parallel spins. With the two compared states relaxed and with the full k-points, this state lies 12.3 meV per Mn below parallel spins. The list leaves out further states, from +0.5 up.", "By our own fit to the orders' energies, the couplings compete. So a non-collinear order, which this search leaves out, may be lower."]}}